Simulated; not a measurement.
{"formula": "C15H9F5N2O3", "space_group": "P-1", "property": "orbital make-up of the electronic states", "method": {"name": "r²SCAN+rVV10, with Löwdin's projections of the states", "program": "our DFT code", "known_error": "In our tests on 61 crystals, our DFT code and VASP agreed within 0.05 eV on a centre and 1 point on a share nine times in ten, but another choice of orbitals often changes a share by 10 to 60% of itself, and typically moves a centre by 0.1 eV, or by 0.3 for an early metal's d and 0.7 for a metal's p."}, "notes": ["Our DFT code projects the states on free atoms' orbitals, made orthogonal by Löwdin's method, and our own script averages over energy, so counts and shares are approximate.", "A shell's centre is the mean energy of the middle 80% of its filled states, over all its element's atoms, and its marks are the means around their 10% and 90% points. Its count includes its share of the bonds, so a formally empty shell has one too.", "What a shell has below the lowest energy that is counted, as in the 2s bands of N, O and F, is left out, so its count can be short.", "Energies are from the valence-band top, and states are counted down to −12 eV. A shell may have gaps between its marks, so its centre is a mean and needn't be a level. Weight in a distant band can pull a mark far out, and the centre too.", "The shares of the highest filled and the lowest empty state are means over any states that are degenerate with them. Those within 0.3 eV can differ, since a flatter band nearby can outweigh that state.", "The rest of the states lies in shells that aren't named, such as most elements' outer s, or in no orbital, as between the atoms.", "The remaining notes are on the crystal's structure and ground state.", "In a crystal of molecules, the gap in r²SCAN+rVV10 was typically 35 to 45% narrower than by G₀W₀ in our tests."], "values": {"filled_shells": {"C 2p": {"electrons_per_atom": 2.5, "centre_eV": -4.95, "lower_mark_eV": -9.4, "upper_mark_eV": -0.7}, "H 1s": {"electrons_per_atom": 0.6, "centre_eV": -4.92, "lower_mark_eV": -9.3, "upper_mark_eV": -2.6}, "O 2p": {"electrons_per_atom": 4.5, "centre_eV": -3.15, "lower_mark_eV": -7.9, "upper_mark_eV": -0.9}, "N 2p": {"electrons_per_atom": 2.7, "centre_eV": -6.23, "lower_mark_eV": -9.4, "upper_mark_eV": -1.1}, "F 2p": {"electrons_per_atom": 5.2, "centre_eV": -6.11, "lower_mark_eV": -9.3, "upper_mark_eV": -3.3}}, "shares_within_0.3_eV_of_the_valence_band_top_percent": {"C 2p": 72, "F 2p": 10, "O 2p": 7, "N 2p": 7, "H 1s": 3, "the rest": 1}, "shares_within_0.3_eV_of_the_conduction_band_bottom_percent": {"O 2p": 41, "C 2p": 31, "N 2p": 24, "the rest": 3}, "shares_of_the_highest_filled_state_percent": {"C 2p": 81, "O 2p": 6, "N 2p": 5, "H 1s": 5, "F 2p": 1, "the rest": 1}, "shares_of_the_lowest_empty_state_percent": {"O 2p": 40, "C 2p": 32, "N 2p": 24, "H 1s": 1, "the rest": 3}}, "structure": {"cell": {"a": 4.634, "b": 12.943, "c": 12.829, "alpha": 63.2, "beta": 85.23, "gamma": 84.36}, "sites": [["C", "2i", 0.0293, -0.0049, 0.2385], ["C", "2i", 0.023, 0.4138, 0.6834], ["C", "2i", 0.057, 0.2665, 0.6174], ["C", "2i", 0.0746, 0.2068, 0.1135], ["C", "2i", 0.1467, 0.7921, 0.2924], ["C", "2i", 0.1441, 0.1075, 0.2156], ["C", "2i", 0.1458, 0.3701, 0.6079], ["C", "2i", 0.1683, 0.223, 0.5305], ["C", "2i", 0.1906, 0.6407, 0.232], ["C", "2i", 0.192, 0.3114, 0.0832], ["C", "2i", 0.2765, 0.7462, 0.2181], ["C", "2i", 0.3284, 0.1192, 0.2893], ["C", "2i", 0.3837, 0.3192, 0.1566], ["C", "2i", 0.4498, 0.2227, 0.2608], ["C", "2i", 0.4942, 0.8114, 0.1235], ["H", "2i", -0.013, 0.2094, 0.4897], ["H", "2i", 0.2814, 0.6024, 0.1758], ["H", "2i", 0.304, 0.2857, 0.4627], ["H", "2i", 0.3069, 0.4171, 0.5414], ["H", "2i", 0.2967, 0.1405, 0.5706], ["H", "2i", 0.3232, 0.1684, 0.8419], ["H", "2i", 0.3956, 0.8937, 0.0594], ["H", "2i", 0.4393, 0.9188, 0.2629], ["H", "2i", 0.4223, 0.2395, 0.9219], ["O", "2i", -0.0052, 0.5651, 0.7331], ["O", "2i", 0.2254, 0.0092, 0.7785], ["O", "2i", 0.3302, 0.5634, 0.6058], ["N", "2i", 0.1225, 0.5216, 0.6735], ["N", "2i", 0.2246, 0.9023, 0.2742], ["F", "2i", 0.0977, 0.7976, 0.9625], ["F", "2i", 0.1285, 0.4026, 0.9824], ["F", "2i", 0.3935, 0.0297, 0.3914], ["F", "2i", 0.3668, 0.7708, 0.6685], ["F", "2i", 0.5048, 0.4175, 0.1269]], "relaxed_in": "r²SCAN+rVV10", "starting_structure": "a measured one from the Crystallography Open Database"}, "ground_state": {"method": "r²SCAN+rVV10", "program": "our DFT code", "energy_above_hull_meV_per_atom": 400, "magnetic_order": "none"}, "notes_on_the_results": {"notes": ["The remaining notes are on the crystal's structure and ground state.", "Its volume ends 7% smaller than in the measured structure from which it began. The calculation leaves out thermal and zero-point expansion."]}, "run_times": {"this_property": ["Our DFT code, r²SCAN+rVV10 single point with density of states (68 atoms, 54 k-points, 300-point k-mesh for the density of states): 3.8 min on 16 vCPUs (Intel Xeon)."]}}